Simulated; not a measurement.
{"material": "amorphous Ge₀.₉Al₀.₁O₁.₆₇N₀.₁₉ on Si", "family": "amorphous insulators on silicon, germanium and other cubic channels", "design": {"channel": "Si", "host": "Ge", "guest": "Al", "share": 0.1, "nitrogen": 0.1}, "what": "one cell of amorphous Ge₀.₉Al₀.₁O₁.₆₇N₀.₁₉", "formula": "Al4Ge37N8O68", "method": "Quenched from the melt with the learned potential PET-MAD, which also gave the vibrations, and relaxed with its cell in r²SCAN (our DFT code). The gap with vibrations is from one snapshot, so its difference from the gap at rest is noisy. A gap is at Γ. It passes over one filled level for every 20 anions, and up to as many empty ones that are spread over fewer than ten atoms. The optical permittivity is from r²SCAN in VASP.", "check_against_measurements": {"summary": "This method failed its check, against internal photoemission from one group on 12 channels and photoemission from seven groups on silicon. Between channels, a change in the insulator's conduction edge over the channel's valence edge was 0.68 eV off (root mean square), where 0.5 was allowed and predicting no change gives 0.70. A change of insulator was 0.69 eV off for electrons, against 0.64, and 0.87 for holes, against 0.92. Without silica, both were about twice as far off as predicting no change. Against internal photoemission, the conduction edges of insulators other than silica lay 0.5 eV too low on silicon, on average, and 0.5 eV too high on germanium. Barriers for holes were 0.7 eV too high on average, and Al₂O₃'s and HfO₂'s on silicon 0.9 to 2.3 eV too high. Nine of the alloy channels weren't compared, SiGe among them. The channel's gap, which the barrier for electrons subtracts, is unchecked, as are the density, the permittivity and the bonds.", "properties": {}}, "caveats": ["By our own rule, a cell is partly crystallised if its cations' strongest Bragg peak is over half a perfect crystal's. Glassy ones have 0.15 to 0.4 of it, and some lie between.", "The hybrid's gaps of these glasses can miss those of real films by about 2 eV either way. Silica's is 9.9 eV against a measured 8.9 (Afanas'ev and Stesmans, 2000)."], "quench_ps": 14.7, "partly_crystallised": false, "density_g_cm3": 3.678, "optical_permittivity_zz": 2.807, "gap_ev": {"r2scan": 3.045, "hse06": 4.156, "dielectric_dependent_pbe0": 5.996, "dielectric_dependent_pbe0_with_vibrations": 5.786}, "cations": {"Al": {"anions_around": 4.5, "median_bond_angstrom": 1.804}, "Ge": {"anions_around": 4.054, "median_bond_angstrom": 1.763}}, "largest_force_left_ev_angstrom": 0.036, "structure_from_learned_potential": {"lattice_angstrom": [[12.199, 0.0, 0.0], [0.0, 12.199, 0.0], [0.0, 0.0, 12.199]], "sites_fractional": [["O", 0.206, 0.5144, 0.391], ["O", 0.0141, 0.4146, 0.5113], ["O", 0.933, 0.3571, 0.8802], ["O", 0.3261, 0.2935, 0.3292], ["Ge", 0.5404, 0.4398, 0.2564], ["O", 0.6627, 0.4854, 0.9768], ["O", 0.4597, 0.7385, 0.5978], ["Ge", 0.9297, 0.5608, 0.0942], ["Ge", 0.0603, 0.4209, 0.913], ["Ge", 0.6826, 0.0349, 0.3338], ["O", 0.8957, 0.1354, 0.8089], ["Ge", 0.9027, 0.326, 0.505], ["Ge", 0.3224, 0.7417, 0.5535], ["O", 0.4988, 0.3292, 0.8963], ["Ge", 0.6708, 0.3599, 0.6537], ["O", 0.0355, 0.5255, 0.0055], ["Ge", 0.4411, 0.2118, 0.3294], ["Ge", 0.8873, 0.7095, 0.2821], ["Ge", 0.1792, 0.3309, 0.7188], ["Ge", 0.1468, 0.3998, 0.4565], ["O", 0.1349, 0.45, 0.7935], ["O", 0.6185, 0.4911, 0.6567], ["O", 0.8755, 0.4555, 0.1783], ["O", 0.7138, 0.3174, 0.786], ["Ge", 0.3413, 0.5644, 0.39], ["Ge", 0.8405, 0.3916, 0.7805], ["O", 0.4141, 0.5178, 0.2714], ["N", 0.8051, 0.0809, 0.0428], ["O", 0.9757, 0.6658, 0.1783], ["O", 0.455, 0.0813, 0.8288], ["O", 0.2188, 0.6734, 0.8666], ["Al", 0.3568, 0.4951, 0.1083], ["O", 0.5729, 0.6837, 0.4049], ["O", 0.836, 0.9967, 0.6163], ["Ge", 0.5822, 0.3733, 0.0025], ["N", 0.2266, 0.3832, 0.5856], ["Ge", 0.5865, 0.7495, 0.5301], ["Ge", 0.2062, 0.9634, 0.6698], ["N", 0.293, 0.2701, 0.7998], ["O", 0.6924, 0.1408, 0.2393], ["O", 0.8275, 0.6301, 0.0206], ["O", 0.564, 0.0459, 0.0685], ["O", 0.3267, 0.7058, 0.4107], ["O", 0.0141, 0.9856, 0.1164], ["O", 0.9041, 0.0733, 0.2778], ["Ge", 0.3758, 0.1596, 0.7378], ["O", 0.5803, 0.948, 0.2857], ["O", 0.5354, 0.8697, 0.775], ["O", 0.066, 0.2464, 0.7229], ["O", 0.0127, 0.9869, 0.4629], ["N", 0.1043, 0.0908, 0.9296], ["O", 0.2444, 0.4262, 0.1601], ["Ge", 0.745, 0.5868, 0.9151], ["Ge", 0.2306, 0.8108, 0.8996], ["O", 0.4121, 0.5015, 0.4988], ["O", 0.8199, 0.3626, 0.3919], ["Ge", 0.5715, 0.0074, 0.7874], ["N", 0.8154, 0.5366, 0.7868], ["O", 0.6074, 0.057, 0.6497], ["O", 0.455, 0.1443, 0.4533], ["O", 0.6641, 0.095, 0.4644], ["Al", 0.3428, 0.6281, 0.9206], ["Ge", 0.3756, 0.3854, 0.8487], ["O", 0.2445, 0.8618, 0.5722], ["Al", 0.825, 0.0409, 0.8943], ["O", 0.7823, 0.9472, 0.3956], ["O", 0.1399, 0.3208, 0.9731], ["O", 0.9605, 0.8223, 0.3269], ["N", 0.0665, 0.0248, 0.682], ["O", 0.986, 0.2159, 0.1096], ["O", 0.261, 0.6275, 0.6181], ["O", 0.4222, 0.1144, 0.2277], ["O", 0.4923, 0.4221, 0.1134], ["O", 0.4042, 0.8876, 0.156], ["Ge", 0.8069, 0.477, 0.3048], ["Ge", 0.2173, 0.3093, 0.2353], ["Ge", 0.0411, 0.9574, 0.978], ["Ge", 0.9231, 0.9559, 0.3577], ["N", 0.6768, 0.686, 0.8284], ["O", 0.1162, 0.3167, 0.3407], ["Ge", 0.1098, 0.1975, 0.0379], ["Ge", 0.7012, 0.6029, 0.7063], ["O", 0.6218, 0.8828, 0.5233], ["Ge", 0.5547, 0.1641, 0.5551], ["O", 0.5245, 0.6979, 0.1907], ["Ge", 0.4469, 0.7674, 0.0843], ["O", 0.9301, 0.1886, 0.5236], ["O", 0.3367, 0.4782, 0.9532], ["O", 0.5661, 0.7863, 0.002], ["Ge", 0.4904, 0.9961, 0.182], ["Ge", 0.6319, 0.6725, 0.2754], ["O", 0.3658, 0.6369, 0.0707], ["Ge", 0.3236, 0.4969, 0.6137], ["O", 0.1266, 0.8457, 0.9897], ["N", 0.6631, 0.5193, 0.2723], ["O", 0.3621, 0.8061, 0.9593], ["O", 0.7019, 0.6856, 0.5918], ["O", 0.6568, 0.2694, 0.0599], ["O", 0.2056, 0.1959, 0.1467], ["O", 0.4719, 0.2305, 0.657], ["Ge", 0.0366, 0.1224, 0.7963], ["O", 0.8277, 0.3741, 0.6266], ["O", 0.7523, 0.7464, 0.2462], ["O", 0.4587, 0.6477, 0.842], ["Ge", 0.9601, 0.0537, 0.5792], ["O", 0.9233, 0.9348, 0.903], ["Ge", 0.6781, 0.1302, 0.0929], ["Al", 0.7097, 0.9862, 0.5558], ["O", 0.6411, 0.2816, 0.543], ["O", 0.8663, 0.5937, 0.3678], ["O", 0.393, 0.4701, 0.7342], ["Ge", 0.5482, 0.7553, 0.8627], ["O", 0.2945, 0.0774, 0.6528], ["O", 0.6888, 0.0258, 0.8593], ["O", 0.5479, 0.3099, 0.3125], ["O", 0.2359, 0.9111, 0.7983], ["Ge", 0.9181, 0.0915, 0.1359]]}, "structure_after_r2scan": {"lattice_angstrom": [[12.353, 0.107, 0.009], [0.107, 11.993, 0.217], [0.009, 0.217, 12.179]], "sites_fractional": [["O", 0.205, 0.5194, 0.3882], ["O", 0.0148, 0.414, 0.5112], ["O", 0.9335, 0.3539, 0.8816], ["O", 0.3212, 0.2839, 0.3337], ["Ge", 0.5393, 0.4422, 0.2555], ["O", 0.664, 0.4851, 0.9775], ["O", 0.4594, 0.7433, 0.5913], ["Ge", 0.9255, 0.5596, 0.093], ["Ge", 0.0574, 0.4202, 0.9124], ["Ge", 0.6799, 0.0321, 0.3411], ["O", 0.8968, 0.1343, 0.8077], ["Ge", 0.9058, 0.3247, 0.5064], ["Ge", 0.3238, 0.746, 0.5478], ["O", 0.5026, 0.3286, 0.8945], ["Ge", 0.6748, 0.3636, 0.6515], ["O", 0.0308, 0.5227, 0.0057], ["Ge", 0.4401, 0.2077, 0.3284], ["Ge", 0.8827, 0.709, 0.2783], ["Ge", 0.1777, 0.3333, 0.7211], ["Ge", 0.1468, 0.4023, 0.4562], ["O", 0.1304, 0.4535, 0.7923], ["O", 0.6217, 0.4973, 0.6533], ["O", 0.8704, 0.4526, 0.1785], ["O", 0.7158, 0.315, 0.7848], ["Ge", 0.3388, 0.5671, 0.3864], ["Ge", 0.8413, 0.3881, 0.7799], ["O", 0.4097, 0.5162, 0.2689], ["N", 0.8072, 0.0786, 0.0452], ["O", 0.9703, 0.6648, 0.175], ["O", 0.4571, 0.0851, 0.8268], ["O", 0.2257, 0.6783, 0.868], ["Al", 0.3572, 0.4934, 0.1091], ["O", 0.5735, 0.6966, 0.3998], ["O", 0.8367, 0.9881, 0.6238], ["Ge", 0.5819, 0.3734, 0.0013], ["N", 0.2248, 0.386, 0.5866], ["Ge", 0.5851, 0.7594, 0.5249], ["Ge", 0.2062, 0.965, 0.6694], ["N", 0.2938, 0.2686, 0.7994], ["O", 0.6926, 0.1356, 0.2395], ["O", 0.8252, 0.6309, 0.0162], ["O", 0.5688, 0.0387, 0.0716], ["O", 0.327, 0.7113, 0.4054], ["O", 0.0134, 0.9807, 0.1218], ["O", 0.9061, 0.0736, 0.2814], ["Ge", 0.3742, 0.1597, 0.7317], ["O", 0.5788, 0.9458, 0.2958], ["O", 0.5407, 0.8765, 0.7705], ["O", 0.0675, 0.2473, 0.7243], ["O", 0.0083, 0.9772, 0.4691], ["N", 0.1007, 0.0875, 0.9336], ["O", 0.2463, 0.4215, 0.1579], ["Ge", 0.7459, 0.5863, 0.9114], ["Ge", 0.2364, 0.8152, 0.9058], ["O", 0.4104, 0.5, 0.4957], ["O", 0.8213, 0.3571, 0.3935], ["Ge", 0.5763, 0.014, 0.7902], ["N", 0.8148, 0.5359, 0.7842], ["O", 0.6162, 0.0665, 0.654], ["O", 0.4645, 0.1346, 0.451], ["O", 0.6724, 0.1023, 0.4663], ["Al", 0.3456, 0.6198, 0.9145], ["Ge", 0.3766, 0.3801, 0.8486], ["O", 0.2452, 0.867, 0.5702], ["Al", 0.8265, 0.0396, 0.8975], ["O", 0.782, 0.9423, 0.4024], ["O", 0.1409, 0.3181, 0.9714], ["O", 0.9562, 0.8178, 0.327], ["N", 0.0666, 0.0223, 0.6849], ["O", 0.9849, 0.2157, 0.1079], ["O", 0.2627, 0.6304, 0.6139], ["O", 0.4248, 0.1154, 0.2235], ["O", 0.4938, 0.4234, 0.1124], ["O", 0.4103, 0.8823, 0.1642], ["Ge", 0.8028, 0.4742, 0.3047], ["Ge", 0.2157, 0.3042, 0.2374], ["Ge", 0.0401, 0.9514, 0.9843], ["Ge", 0.9206, 0.9521, 0.3629], ["N", 0.6758, 0.6878, 0.8239], ["O", 0.1164, 0.3191, 0.3426], ["Ge", 0.109, 0.1934, 0.0403], ["Ge", 0.7028, 0.608, 0.7022], ["O", 0.615, 0.8962, 0.5259], ["Ge", 0.5581, 0.169, 0.5527], ["O", 0.5251, 0.6868, 0.1836], ["Ge", 0.4466, 0.7678, 0.0802], ["O", 0.9296, 0.1843, 0.5288], ["O", 0.3388, 0.4721, 0.953], ["O", 0.5658, 0.7863, 0.9988], ["Ge", 0.493, 0.9926, 0.1864], ["Ge", 0.6316, 0.6751, 0.2721], ["O", 0.3673, 0.6361, 0.0631], ["Ge", 0.3236, 0.4963, 0.6114], ["O", 0.1291, 0.8398, 0.9946], ["N", 0.6604, 0.5189, 0.2769], ["O", 0.3634, 0.8272, 0.9653], ["O", 0.7023, 0.6956, 0.5866], ["O", 0.6555, 0.2666, 0.0613], ["O", 0.2004, 0.1891, 0.1528], ["O", 0.4653, 0.2324, 0.6465], ["Ge", 0.0368, 0.1203, 0.798], ["O", 0.8294, 0.3751, 0.6252], ["O", 0.7498, 0.749, 0.2381], ["O", 0.4572, 0.6562, 0.8392], ["Ge", 0.9585, 0.0456, 0.5844], ["O", 0.9246, 0.9305, 0.9088], ["Ge", 0.6797, 0.1243, 0.0942], ["Al", 0.7124, 0.9883, 0.5615], ["O", 0.6373, 0.2915, 0.5415], ["O", 0.8602, 0.5909, 0.3662], ["O", 0.3898, 0.4744, 0.736], ["Ge", 0.5501, 0.7586, 0.8601], ["O", 0.29, 0.0823, 0.6493], ["O", 0.6903, 0.0287, 0.8656], ["O", 0.5432, 0.3087, 0.3133], ["O", 0.2384, 0.9168, 0.8004], ["Ge", 0.9181, 0.09, 0.1385]]}, "run_times": ["r²SCAN and HSE06 on the channel's crystal in our DFT code (8 atoms): 26 s on 16 vCPUs (Intel Xeon).", "melt, quench and vibrations of the glass with PET-MAD, 6 runs (117 atoms): 1,802 to 2,969 s each on 4 vCPUs (AMD EPYC, Intel Xeon).", "r²SCAN relaxation of the glass in our DFT code, 6 runs (117 atoms): 127 to 879 s each on 16 vCPUs (AMD EPYC, Intel Xeon).", "levels of the glass in our DFT code, once with HSE06 and twice with dielectric-dependent PBE0, 6 runs (117 atoms): 381 to 1,161 s each on 16 vCPUs (AMD EPYC, Intel Xeon).", "melt and quench of the insulator on the channel with PET-MAD, 10 runs (229 atoms): 546 to 2,068 s each on 16 vCPUs (AMD EPYC, Intel Xeon).", "r²SCAN relaxation of the stack in our DFT code, 10 runs (229 atoms): 94 to 533 s each on 16 vCPUs (AMD EPYC, Intel Xeon)."]}